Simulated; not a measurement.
{"property": "capture of carriers at a defect's level", "host": "monoclinic HfO₂", "formula": "HfO2", "space_group": "P2_1/c", "defect": "Ba on a site of Hf next to Ba on a site of Hf", "symbol": "Ba_Hf–Ba_Hf", "level": "(-1/-2)", "method": "Every value is calculated by DFT, and not measured, in our plane-wave PAW DFT code. Each is under its method's name: the screened hybrid HSE06; DD-r²SCAN, which is r²SCAN with a share of 1/ε∞ = 0.22 of unscreened exact exchange; the middle-range hybrid HISS; or plain r²SCAN, whose gap is too narrow. The cell has 144 sites, on r²SCAN's lattice, with one mean-value k-point and smooth cutoffs centred on 510 eV (HSE06 and HISS) and 540 eV (DD-r²SCAN and r²SCAN). Each charge's start came from a search of many sites, shapes and spins in r²SCAN and HSE06, on an earlier build. HSE06 relaxed those starts. To find two states that a downhill path joins, one charge's structure is then given the other charge and relaxed. Each method relaxed both states at those spins, and followed each along the line through the minima, with closed shells kept unpolarised. Lower electronic states were searched for at both minima's structures, and not at the other points. The points take a looser SCF tolerance than the default, which moved a test's energy by under 0.2 meV. Where the carrier leaves its orbital on the defect, the difference of the two curves is extended as a straight line. Levels have Kumagai and Oba's correction (Phys. Rev. B 89, 195205), and count from that method's own band edges. The ions beyond the cell are added, as a second vibration that a point charge displaces, to the relaxation energies, Huang–Rhys factors, light, barriers and cross-sections. Cross-sections follow Alkauskas, Yan and Van de Walle (Phys. Rev. B 90, 075202), on each method's anharmonic curves. All take HSE06's electron–phonon coupling with the bands within 26 meV of the edge, uncorrected for the cell's charge, and a point charge's Sommerfeld factor at HSE06's harmonic mean mass. That analysis is by our own code. There is no spin–orbit coupling, dispersion term, vibrational entropy or narrowing of the gap by vibrations.", "lab_check": {"result": "This kind missed most of the marks that were set before it was compared with measurements. Only its levels passed. The figures are HSE06's, mostly for Si, Ge and GaN, and no gate oxide or silicon nitride was checked.", "levels": "Passed in HSE06 and DD-r²SCAN, and missed in the other two. 55 of 57 were found, and missed by 0.13 eV on average (10% of the gap), and by up to 0.67. DD-r²SCAN's missed by 0.13, HISS's by 0.18 and r²SCAN's by 0.28. Differences within a host missed by 0.14 eV, which is 90% of their mean size, though those over 0.2 eV had the right sign in 93% of pairs. The only three in oxides (Ga₂O₃ and ZnO) were all about 0.4 eV too shallow (34 to 71% of their depth). HSE06's gaps of GaN and AlN are 8% too narrow, and the other hybrids' 5 to 16% too wide. Oxides' gaps may be further off.", "relaxation_energies": "Missed. 20 were too large by 0.17 eV on average (53% of the measured mean), as an offset and not a factor, and the other hybrids' were larger still. In GaN about 0.07 eV of that comes from how the measured ones are defined. Changes within a host were good to 28%, and those over 0.1 eV had the right sign in 96% of pairs. Ten phonon energies were 37% too low, largely as they leave out the ions beyond the cell.", "light": "Missed. All 16 energies were too low, by 0.45 eV on average (17%; DD-r²SCAN's missed by 12% and HISS's by 11%) and by up to 1.3 in ZnO, though changes over 0.2 eV within a host all had the right sign. Ten widths in GaN were within 11% on average, but their order was unreliable.", "cross_sections": "Missed badly. 30 of 44 got a value. The 16 that release under three times their relaxation energy were off by a median factor of 10, and by up to 10⁵. The other 14 were off by a median factor of about 6,000, and by up to 10¹⁰ or more, nearly all too low, as were all 7 at attractive centres.", "barriers": "Missed. The cross-sections' own had a value for only 11, which missed by 0.02 eV on average, or as much as their size. Of the 16 classical barriers on the curves, 8 were under 0.1 eV, and the rest were 0.12 to 2.3 eV. So a high barrier or a small cross-section here doesn't show that the real capture is slow."}, "known_error": "A random sample, of 69 levels of 25 defects, was repeated in HSE06 in a cell about twice as large, at one k-point. In gaps over 2 eV the levels moved by 0.3% of the gap on average, the relaxation energies by 1.5% of their mean and the barriers by 5% of theirs. In narrower gaps those were 1.3%, 7% and 27%, the last mostly in a few cases. Cross-sections typically moved under twofold, but at worst by over 10⁵ (in Ge). By the later, fuller set of those repeats, about one in nine distances between the minima, and one in seven Huang–Rhys factors, moved by 10% or more. Searching 26 crossings in all coordinates changed their barriers by about 20% of their mean, and lowered 5 by over 0.1 eV. In a small cell, VASP's HSE06 repeated 172 sums of the two relaxation energies to 0.3% of their mean in the wider gaps, and to 0.5% in the narrower. In one more it ended in another electronic state, and was 55% higher. A barrier that rests on an extended curve is rough. Searching 61 defects again, with three times the random moves, found a lower state at 7 of their 183 stable charges (4%).", "definitions": "Q is the mass-weighted distance along the straight line from the higher charge's minimum (x = 0) to the lower's (x = 1). A charge's relaxation energy is its energy at the other's structure above its own minimum. Its phonon energy is from the cell's curvature along Q about that minimum, and its Huang–Rhys factor counts the phonons in its relaxation. A barrier on the curves is the least classical energy at which the two states meet, with the carrier at its band's edge. Tunnelling or a crossing off the line can make a real activation energy far lower, and a repulsive centre's field adds to it. Marcus's is (released − λ)²/4λ, for the mean relaxation energy λ, where the two are within twofold. A capture is inverted if it releases more than the final charge's relaxation energy. Light's energies are vertical ones, between the level and that band's edge. They're given where they lie in the gap and both charges keep the carrier on the defect, and don't show that it glows. A width is at half height, for a Gaussian. It takes one vibration along the line for all those in the cell, and so is narrower than they would give wherever soft and stiff ones both take part. A cross-section is for direct capture by many phonons alone, into one final structure, and is the coefficient over √(3kT/m), with the density-of-states mass. It leaves out capture through excited or hydrogen-like states, other vibrations, Auger capture and light, so a real one can be far larger. The carrier is taken to be in its band, though many oxides trap holes by themselves. A host's atom between the sites, with an empty site beside it, has sometimes just swung aside by about 1 Å, with its bonds whole. A small v is a vacancy.", "notes_with_values_in_HSE06_unless_they_name_another_method": ["In this host HSE06 traps a hole with no defect, about 0.11 eV from its band's edge. So a defect binds one only by as much as its level is deeper than that.", "Some of these results are doubtful; see the notes after them."], "band_gap_eV": {"HSE06": 5.72, "DD-r²SCAN": 6.58, "HISS": 6.58, "r²SCAN": 4.59}, "level_above_valence_band_eV": {"HSE06": 1.84, "DD-r²SCAN": 2.3, "HISS": 2.35, "r²SCAN": 1.12}, "distance_between_the_minima_u½Å": {"HSE06": 4.86, "DD-r²SCAN": 4.56, "HISS": 4.45, "r²SCAN": 4.95}, "longest_move_of_an_atom_Å": {"HSE06": 0.53, "DD-r²SCAN": 0.49, "HISS": 0.47, "r²SCAN": 0.56}, "part_of_each_relaxation_energy_from_ions_beyond_the_cell_eV": 0.28, "states": [{"charge": -1, "net_spin_μB": 1, "structure_in_HSE06": "One O lies between the sites, with 2 Hf at 2.02 to 2.34 Å, 3 O at 2.02 to 2.55 Å and 2 Ba at 2.43 to 2.55 Å. One O lies between the sites, with 1 O at 1.43 Å, 2 Hf at 2.03 to 2.62 Å and 2 Ba at 2.52 to 2.70 Å. One Ba lies 0.70 Å from a 7-fold site of Hf, with 10 O at 2.30 to 3.30 Å. One Ba lies 0.74 Å from a 7-fold site of Hf, with 9 O at 2.33 to 3.30 Å. A 3-fold site of O is empty, 3.09 Å from the O, 1.31 Å from the O and 2.48 Å from the Ba. A 3-fold site of O is empty, 1.11 Å from the O, 3.26 Å from the O and 1.55 Å from the Ba. The two empty sites are 2.57 Å apart.", "relaxation_is_a_rough_one_from_an_extended_curve_in": "r²SCAN", "relaxation_energy_eV": {"HSE06": 1.4, "DD-r²SCAN": 1.45, "HISS": 1.52, "r²SCAN": 1.11}, "phonon_energy_meV": {"HSE06": 22, "DD-r²SCAN": 24, "HISS": 25, "r²SCAN": 21}, "Huang_Rhys_factor": {"HSE06": 53.0, "DD-r²SCAN": 52.0, "HISS": 53.0, "r²SCAN": 44.0}}, {"charge": -2, "net_spin_μB": 0, "structure_in_HSE06": "One O lies between the sites, with 3 Hf at 1.99 to 2.70 Å, 2 Ba at 2.37 to 2.71 Å and 4 O at 2.38 to 2.59 Å. One O lies between the sites, with 1 O at 1.44 Å, 2 Hf at 2.03 to 2.59 Å and 2 Ba at 2.49 to 2.81 Å. One Ba lies 0.64 Å from a 7-fold site of Hf, with 10 O at 2.31 to 3.28 Å. One Ba lies 0.52 Å from a 7-fold site of Hf, with 9 O at 2.35 to 3.37 Å. A 3-fold site of O is empty, 3.28 Å from the O, 1.29 Å from the O and 2.48 Å from the Ba. A 3-fold site of O is empty, 1.26 Å from the O, 3.25 Å from the O and 1.63 Å from the Ba. The two empty sites are 2.57 Å apart.", "relaxation_energy_eV": {"HSE06": 1.7, "DD-r²SCAN": 1.73, "HISS": 1.79, "r²SCAN": 1.55}, "phonon_energy_meV": {"HSE06": 22, "DD-r²SCAN": 24, "HISS": 25, "r²SCAN": 21}, "Huang_Rhys_factor": {"HSE06": 67.0, "DD-r²SCAN": 64.0, "HISS": 65.0, "r²SCAN": 63.0}}], "electron_capture": {"reaction": "Ba_Hf–Ba_Hf(-1) + e⁻ → Ba_Hf–Ba_Hf(-2)", "centre": "repulsive", "energy_released_eV": {"HSE06": 3.88, "DD-r²SCAN": 4.28, "HISS": 4.23, "r²SCAN": 3.47}, "Marcus's_barrier_eV": {"HSE06": 0.88, "DD-r²SCAN": 1.14, "HISS": 1.0, "r²SCAN": 0.86}, "emitted_light_eV": {"HSE06": 2.18, "DD-r²SCAN": 2.55, "HISS": 2.44, "r²SCAN": 1.92}, "its_width_at_0_K_eV": {"HSE06": 0.56, "DD-r²SCAN": 0.58, "HISS": 0.6, "r²SCAN": 0.53}, "absorbed_light_that_frees_the_carrier_eV": {"HSE06": 5.28, "DD-r²SCAN": 5.73, "HISS": 5.75}, "direct_multiphonon_cross_section_at_300_K_cm²": {"HSE06": "under 1e-24", "DD-r²SCAN": "under 1e-24", "HISS": "under 1e-24", "r²SCAN": 8.2e-24}, "in_HSE06": {"coupling_eV_per_u½Å": 0.017, "coupling_taken_at": "Ba_Hf–Ba_Hf(-2)", "Sommerfeld_factor_at_300_K": 0.009}}, "hole_capture": {"reaction": "Ba_Hf–Ba_Hf(-2) + h⁺ → Ba_Hf–Ba_Hf(-1)", "centre": "attractive", "energy_released_eV": {"HSE06": 1.84, "DD-r²SCAN": 2.3, "HISS": 2.35, "r²SCAN": 1.12}, "barrier_rests_on_an_extended_curve_in": "HSE06, DD-r²SCAN, HISS and r²SCAN", "barrier_on_the_curves_eV": {"HSE06": 0.06, "r²SCAN": 0.0}, "Marcus's_barrier_eV": {"HSE06": 0.01, "DD-r²SCAN": 0.08, "HISS": 0.07, "r²SCAN": 0.01}, "emitted_light_eV": {"HSE06": 0.44, "DD-r²SCAN": 0.85, "HISS": 0.83}, "its_width_at_0_K_eV": {"DD-r²SCAN": 0.47, "HISS": 0.49}, "absorbed_light_that_frees_the_carrier_eV": {"HSE06": 3.54, "DD-r²SCAN": 4.03, "HISS": 4.14, "r²SCAN": 2.67}, "doubts_on_the_cross_section": "A value over 1.4e-14 cm² passes what s-wave scattering allows at 300 K, so it only shows that the capture is very fast.", "direct_multiphonon_cross_section_at_300_K_cm²": {"HSE06": 1.3e-13, "DD-r²SCAN": 4.4e-15, "HISS": 7.8e-15, "r²SCAN": 6.6e-13}, "its_range_among_the_hybrids_in_decades": 1.5, "in_HSE06": {"coupling_eV_per_u½Å": 0.014, "coupling_taken_at": "Ba_Hf–Ba_Hf(-1)", "Sommerfeld_factor_at_300_K": 30.0, "coefficient_at_300_K_cm³_per_s": 8.5e-07, "cross_section_cm²": {"150 K": 1.7e-13, "450 K": 1.1e-13}, "its_activation_energy_near_300_K_eV": -0.01}}, "agreement_between_methods": {"the_level_lies": {"in the gap's lower half": "HSE06, DD-r²SCAN, HISS and r²SCAN"}, "the_lower_barrier_on_the_curves_is": {"the hole's": "HSE06, DD-r²SCAN, HISS and r²SCAN"}, "the_electron's_capture_is": {"inverted": "HSE06, DD-r²SCAN, HISS and r²SCAN"}, "the_hole's_capture_is": {"inverted": "HSE06, DD-r²SCAN, HISS and r²SCAN"}, "range_of_λ_among_the_hybrids_as_percent_of_its_mean": 7}, "atoms_in_HSE06": {"orbital_that_takes_the_carrier": "By Löwdin's projections at x = 0.4 and one k-point, which can make like atoms differ, it has 50% on O1 (mostly p) and 32% on O4 (mostly p), and 3% on the half of the atoms that is furthest from the defect.", "bonds_and_near_distances_that_change_most_Å_from_-1_to_-2": ["Hf4–O1 3.281 → 2.699", "O1–O4 2.02 → 2.38", "O4–Ba2 3.296 → 2.947", "O11–Ba1 2.947 → 3.276", "O10–Ba2 2.866 → 3.083", "O12–Ba2 3.397 → 3.601", "O1–Ba2 2.555 → 2.715"], "columns": "atom | place at x = 0, in Å from the defect's middle | move to x = 1, in Å | moments at x = 0 and 1, in μB | Bader charges likewise", "nearest_atoms": ["O1 | 1.61 -0.72 -0.84 | -0.06 0.18 -0.49 | 0.51 0.00 | -1.04 -1.36", "O2 | -1.69 1.04 0.59 | 0.00 -0.05 0.05 | 0.00 0.00 | -0.77 -0.77", "Ba1 | -0.73 -0.28 -1.32 | -0.07 0.03 0.00 | 0.04 0.00 | 1.55 1.52", "Ba2 | 0.72 0.14 1.39 | 0.16 -0.10 -0.16 | 0.00 0.00 | 1.57 1.56", "O3 | -2.96 1.14 -0.07 | 0.02 -0.01 0.01 | 0.00 0.00 | -0.72 -0.73", "O4 | 3.18 -1.61 0.06 | -0.10 0.02 0.08 | 0.40 0.00 | -1.11 -1.37", "Hf1 | 1.89 -2.60 -1.52 | 0.01 0.11 0.03 | -0.01 0.00 | 2.73 2.71", "Hf2 | -1.69 2.60 1.89 | 0.01 -0.02 0.00 | 0.00 0.00 | 2.72 2.72", "O5 | -2.08 -1.56 -2.67 | -0.01 -0.02 -0.03 | 0.00 0.00 | -1.38 -1.38", "O6 | 2.12 1.36 2.80 | -0.01 -0.02 -0.03 | 0.00 0.00 | -1.38 -1.39", "Hf3 | 3.79 0.13 -0.98 | -0.05 -0.04 0.00 | 0.00 0.00 | 2.79 2.77", "O7 | 0.07 -2.08 1.85 | -0.03 0.01 0.02 | 0.00 0.00 | -1.36 -1.36", "O8 | 0.01 1.94 -1.70 | -0.04 0.05 0.01 | 0.00 0.00 | -1.35 -1.34", "O9 | 2.49 1.51 -0.01 | 0.02 0.00 -0.02 | 0.00 0.00 | -1.38 -1.39", "O10 | -0.76 1.54 3.40 | 0.02 -0.02 -0.01 | 0.00 0.00 | -1.39 -1.39", "O11 | 0.92 -1.77 -3.26 | 0.11 -0.18 -0.18 | 0.01 0.00 | -1.38 -1.37", "Hf4 | 2.17 -0.32 -4.05 | -0.03 0.00 0.09 | 0.00 0.00 | 2.77 2.76", "O12 | -0.34 -0.92 4.44 | -0.01 -0.02 0.03 | 0.00 0.00 | -1.37 -1.37", "Hf5 | 3.46 -2.88 1.67 | 0.00 0.02 -0.03 | 0.03 0.00 | 2.77 2.76"]}, "curves_in_HSE06": {"columns": "x | Q in u½Å | the cell's energy in eV above its own minimum, of Ba_Hf–Ba_Hf(-1) | of Ba_Hf–Ba_Hf(-2). Brackets mark a point that the curve leaves out, as one charge's electrons are changing their state there or before it, and a dash one that wasn't obtained.", "points": ["-1.32 | -6.39 | 2.584 | (7.093)", "-0.96 | -4.67 | 1.394 | 5.333", "-0.64 | -3.09 | 0.605 | 3.789", "-0.32 | -1.56 | 0.152 | 2.487", "0.00 | 0.00 | 0.000 | 1.417", "0.20 | 0.97 | 0.055 | 0.901", "0.40 | 1.94 | 0.212 | 0.503", "0.60 | 2.91 | 0.456 | 0.222", "0.80 | 3.89 | 0.767 | 0.056", "1.00 | 4.86 | 1.113 | 0.000", "1.32 | 6.40 | (1.516) | 0.144", "1.64 | 7.98 | – | 0.624", "1.94 | 9.42 | – | 1.445", "2.22 | 10.76 | – | 2.663"]}, "host_crystal": {"primitive_cell_Å": ["5.1136 0.0000 -0.0068", "0.0000 5.1816 0.0000", "-0.8647 0.0000 5.2237"], "supercell_matrix": [[-1, 2, -1], [1, 2, 1], [2, -1, -1]], "nearest_image_Å": 12.4, "means_over_directions_in_r²SCAN": {"optical_permittivity": 4.55, "static_permittivity": 17.6, "mean_longitudinal_optical_phonon_meV": 83}, "masses_of_one_band_and_valley_in_HSE06": {"electron": {"density_of_states": 1.6, "harmonic_mean": 1.3}, "hole": {"density_of_states": 3.1, "harmonic_mean": 2.7}}}, "notes_on_the_results": {"notes_with_values_in_HSE06_unless_they_name_another_method": ["Ba_Hf–Ba_Hf(-1) is never the lowest charge if another defect of the same atoms counts at -2 (a negative U), by at least 0.41 eV: 0 and -2 are equal at 1.91 eV from the valence band's edge.", "This Ba_Hf–Ba_Hf(-2) lies 0.34 eV above the lowest that was found at that charge, which is no longer the defect as it's named. The level between the two charges' lowest states is at 1.49 eV from the valence band's edge."]}, "run_times": ["HSE06 relaxation and search for lower electronic states in our DFT code, 4 runs (144 atoms): 32 to 51 s each on one H100.", "HSE06 in our DFT code: both charges' relaxations, the points of both curves, and the searches for lower electronic states (144 atoms): 229 s on one H100.", "HSE06 relaxation of the perfect supercell, and band edges in the primitive cell, in our DFT code (144 atoms): 19 s on one H200.", "HSE06 electron–phonon couplings with the band edges in our DFT code (144 atoms): 159 s on one H100.", "DD-r²SCAN in our DFT code: both charges' relaxations, the points of both curves, and the searches for lower electronic states (144 atoms): 290 s on one H100.", "DD-r²SCAN relaxation of the perfect supercell, and band edges in the primitive cell, in our DFT code (144 atoms): 17 s on one H200.", "HISS in our DFT code: both charges' relaxations, the points of both curves, and the searches for lower electronic states (144 atoms): 270 s on one H100.", "HISS relaxation of the perfect supercell, and band edges in the primitive cell, in our DFT code (144 atoms): 49 s on one H200.", "r²SCAN in our DFT code: both charges' relaxations, the points of both curves, and the searches for lower electronic states (144 atoms): 1,395 s on 32 vCPUs (AMD EPYC 9755).", "r²SCAN relaxation of the perfect supercell, and band edges in the primitive cell, in our DFT code (144 atoms): 20 s on 32 vCPUs (AMD EPYC)."]}